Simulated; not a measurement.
{"formula": "BaLaMg17", "space_group": "R3m", "property": "plasma frequency and Fermi velocity", "method": {"name": "r²SCAN", "program": "The DFT code and BoltzTraP2 26.3.1", "known_error": "In our tests on 28 metals, its plasma frequencies missed the measured ones by 13% in the median and were mostly too high, most of all in the magnets Fe and FeSn, at 1.7 and 2.6 times the measured."}, "notes": ["BoltzTraP2 interpolated the bands from 2891 irreducible k-points. The sums over the Fermi surface are at 300 K, without spin–orbit coupling. The plasma frequency is Drude's, unscreened. All electrons are taken to have one mean free path λ, which isn't calculated. Correlations that make electrons heavier are left out."], "structure": {"cell": {"a": 10.468, "c": 15.395}, "sites": [["Ba", "3a", 0, 0, 0.0008], ["La", "3a", 0, 0, 0.3303], ["Mg", "3a", 0, 0, 0.563], ["Mg", "3a", 0, 0, 0.7592], ["Mg", "9b", 0.1658, 0.8342, 0.4955], ["Mg", "9b", 0.1673, 0.8327, 0.1495], ["Mg", "9b", 0.1702, 0.8298, 0.844], ["Mg", "18c", 0.0392, 0.3702, 0.3296]], "relaxed_in": "r²SCAN", "starting_structure": "a calculated one from the Alexandria database"}, "values": {"plasma_frequency_eV": 2.82, "rms_fermi_velocity_1e5_m_per_s": 3.94, "resistivity_times_mean_free_path_1e-16_ohm_m2": 26.6, "lowest_plasma_frequency_eV": 2.76, "highest_plasma_frequency_eV": 2.93, "resistivity_times_mean_free_path_along_best_axis_1e-16_ohm_m2": 24.7, "resistivity_times_mean_free_path_along_worst_axis_1e-16_ohm_m2": 27.7}, "ground_state": {"method": "r²SCAN", "program": "dft", "energy_above_hull_meV_per_atom": 3, "magnetic_order": "none"}, "notes_on_the_results": {"notes": ["The plasma frequency is 2.76 eV in the ab plane and 2.93 along c, with a root mean square of 2.82. On their own k-mesh, these sums have 0.50 states per eV and atom at the Fermi level.", "The resistivity times λ is 27.7 × 10⁻¹⁶ Ω m² in the ab plane and 24.7 along c, with a harmonic mean of 26.6."]}, "run_times": {"this_property": ["r²SCAN single point with band energies, 12 runs (19 atoms, 108 k-points): from 14 s (bands at 26 k-points) to 4.0 min (bands at 1,445 k-points) on 16 vCPUs (AMD EPYC), summing to 18 min.", "BoltzTraP2, band interpolation and Boltzmann transport, 6 runs (19 atoms): from 3 s (6 bands, 26 irreducible k-points) to 83 s (7 bands, 2,891 irreducible k-points) on 4 vCPUs, summing to 1.8 min.", "Together these used 5.0 vCPU-hours."]}}